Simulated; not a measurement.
{"material": "amorphous Ta₇₃Ti₁₉Zr₈ oxide", "family": "amorphous high-κ oxides", "design": {"base": "Ta", "second": "Ti", "second_percent": 19, "third": "Zr", "third_percent": 8, "fourth": null, "fourth_percent": 0, "nitrogen": 0}, "nominal_atomic_percent": {"O": 70.28, "Ta": 21.69, "Ti": 5.65, "Zr": 2.38}, "method": "One cell of this glass, which learned potentials quenched from the melt and DFT then relaxed. One cell's values scatter about the glass's. Springs kept the hot anions from pairing. So fast a quench leaves more disorder than a real glass has, and the composition may really crystallise or unmix. VASP then calculated the cells in r²SCAN+rVV10 at one k-point, without spin. A cell counts as relaxed if no force is over 0.15 eV/Å. A learned potential proposes how the ions follow a strain or a field, and directions in which it slides are pinned. That can leave one cell's modulus a fifth too high. The moduli are Voigt's averages, an upper bound. Neighbours are counted within 1.32 times the cation's usual distance to its three nearest anions, and their means are over the cations. The mean bond length averages each kind of bond's median. The formation energy is from the elements' crystals and molecules, whose runs had their own cutoff and k-meshes, with no correction. The electrons' responses are plain r²SCAN's. The spectrum is of independent electrons on a finer mesh, with the empty bands raised by HSE06's shift. Tauc's line is fitted where α is 30,000 to 200,000 per cm, and no gap is given where it ends well below the cells' lowest transitions. The index is at 633 nm, from ε∞ in a finite field, with that spectrum's dispersion.", "check_against_measurements": {"summary": "Against measurements on dense films and bulk glasses of oxides and oxynitrides, this method's mean error, and its root-mean-square error in a change, were: density 1% low and 5% (45 cases); Young's modulus 18% low and 21% (29 cases); index 1% high and 3% (34 cases); dielectric constant κ 3% low and 37% (76 cases); Tauc gap 13% low and 23% (31 cases, and 1 with no value). Over amorphous materials of all sorts, they were 1% high and 2% for 50 bond lengths, and 1% high and 13% for 53 coordination numbers. No formation energy or thermal conductivity was compared.", "properties": {"density": {"bar": "met", "least_change_taken_as_resolved": "12%"}, "Young's modulus": {"bar": "missed, with an error in a change of 21% (23% among films), against a bar of 11% and 64% for predicting no change", "least_change_taken_as_resolved": "26%"}, "refractive index": {"bar": "missed, with an error in a change of 4.1% among films, against a bar of 3.5% and 19% for predicting no change", "least_change_taken_as_resolved": "7%"}, "dielectric constant κ": {"bar": "missed, with an error in a change of 37% (45% among films), against a bar of 15% and 90% for predicting no change", "least_change_taken_as_resolved": "57%"}, "Tauc gap": {"bar": "missed, with an error in a change of 23%, against a bar of 9% and 39% for predicting no change", "least_change_taken_as_resolved": "26%"}, "mean bond length": {"bar": "missed, with an error in a change of 2.7% among films, against a bar of 2% and 22% for predicting no change", "least_change_taken_as_resolved": "4%"}, "mean coordination number": {"bar": "missed, with an error in a change of 13% (15% among films), against a bar of 10% and 69% for predicting no change", "least_change_taken_as_resolved": "17%"}}}, "atoms_in_the_cell": {"O": 71, "Ta": 22, "Ti": 6, "Zr": 2}, "density_g_per_cm3": 6.673, "youngs_modulus_gpa": 83.997, "mean_coordination": 5.733, "mean_bond_length_angstrom": 1.977, "formation_energy_ev_per_atom": -3.111, "static_dielectric_constant": 19.447, "refractive_index": 2.13, "tauc_gap_ev": 4.359, "bulk_modulus_gpa": 81.202, "shear_modulus_gpa": 31.635, "electronic_dielectric_constant": 4.34, "hse06_gap_between_levels_at_gamma_ev": 4.39, "failures": [], "structure_from_the_learned_potential": {"cubic_cell_side_angstrom": 11.19, "positions_angstrom": {"O": [[0.819, 3.551, 5.152], [0.365, 7.243, 2.501], [4.604, 10.913, 5.516], [7.962, 7.297, 10.355], [7.515, 0.899, 1.753], [7.886, 7.556, 7.536], [1.772, 6.151, 5.169], [6.231, 5.882, 0.728], [7.109, 3.893, 3.976], [8.17, 5.501, 2.14], [11.177, 10.824, 6.888], [10.2, 7.44, 7.17], [7.007, 8.366, 1.637], [1.833, 5.94, 0.323], [2.311, 2.578, 0.817], [10.553, 8.931, 0.735], [1.456, 0.158, 0.765], [3.086, 6.6, 2.661], [10.17, 2.016, 7.974], [6.436, 9.471, 10.355], [2.2, 9.364, 2.836], [9.124, 2.374, 2.729], [9.448, 5.64, 9.307], [0.681, 8.695, 4.92], [8.463, 2.256, 5.117], [4.069, 5.156, 10.285], [2.64, 1.274, 9.618], [5.99, 2.239, 6.112], [10.881, 10.455, 3.048], [7.032, 8.419, 5.347], [2.652, 2.464, 3.473], [5.585, 2.524, 2.808], [0.094, 4.795, 7.576], [0.08, 0.306, 9.671], [4.781, 1.805, 0.224], [6.754, 4.733, 9.674], [10.545, 4.461, 3.143], [7.901, 5.906, 5.638], [8.21, 0.766, 10.378], [10.365, 6.494, 4.798], [7.33, 3.488, 1.053], [9.401, 9.504, 5.411], [11.08, 1.321, 4.7], [9.044, 9.618, 9.007], [3.004, 2.172, 6.4], [3.878, 0.363, 2.604], [1.813, 8.554, 0.515], [8.436, 3.75, 7.686], [5.469, 7.023, 8.73], [5.269, 9.236, 3.403], [5.679, 0.656, 8.906], [11.155, 7.628, 9.642], [9.697, 4.22, 5.555], [10.11, 6.116, 0.788], [3.521, 5.092, 7.258], [5.875, 6.262, 3.358], [4.195, 4.362, 4.953], [1.986, 11.141, 4.812], [4.578, 3.162, 8.566], [4.367, 4.354, 1.763], [9.079, 3.446, 10.49], [0.43, 3.219, 9.83], [7.059, 0.218, 4.372], [8.072, 0.271, 7.591], [6.078, 9.761, 7.591], [4.916, 7.091, 6.021], [6.045, 4.63, 6.987], [8.627, 7.602, 3.598], [10.528, 1.678, 0.634], [3.226, 8.441, 4.85], [4.468, 7.625, 0.367]], "Ta": [[3.673, 5.959, 0.749], [1.808, 1.869, 4.957], [10.109, 0.176, 8.26], [7.701, 4.064, 6.009], [1.901, 7.567, 3.723], [4.496, 3.385, 6.588], [6.275, 4.577, 2.313], [8.94, 7.604, 5.669], [3.86, 2.099, 1.901], [8.717, 1.998, 0.653], [9.854, 6.125, 2.783], [6.067, 7.931, 7.219], [10.103, 3.809, 8.761], [7.338, 1.812, 3.421], [7.213, 10.763, 9.294], [0.453, 7.304, 0.243], [0.771, 9.875, 1.55], [6.638, 7.934, 3.446], [11.054, 10.303, 4.934], [1.103, 1.708, 10.779], [9.401, 7.605, 8.923], [3.718, 10.134, 4.053]], "Ti": [[4.363, 1.701, 9.676], [0.149, 5.14, 5.827], [3.59, 5.908, 5.684], [6.299, 7.831, 0.089], [10.105, 2.904, 4.289], [5.278, 5.091, 8.905]], "Zr": [[8.171, 5.289, 11.092], [6.426, 0.245, 6.232]]}}, "structure_relaxed_by_dft": {"cubic_cell_side_angstrom": 11.161, "positions_angstrom": {"O": [[0.813, 3.551, 5.17], [0.364, 7.258, 2.461], [4.599, 10.889, 5.508], [7.917, 7.266, 10.317], [7.507, 0.872, 1.752], [7.872, 7.553, 7.527], [1.763, 6.142, 5.165], [6.181, 5.855, 0.742], [7.1, 3.885, 3.976], [8.149, 5.486, 2.144], [0.031, 10.797, 6.871], [10.178, 7.37, 7.137], [6.991, 8.334, 1.606], [1.821, 5.92, 0.308], [2.306, 2.613, 0.799], [10.506, 8.921, 0.695], [1.475, 0.174, 0.793], [3.071, 6.573, 2.645], [10.154, 1.996, 7.947], [6.399, 9.457, 10.336], [2.188, 9.338, 2.819], [9.106, 2.379, 2.72], [9.435, 5.623, 9.291], [0.665, 8.674, 4.903], [8.449, 2.24, 5.109], [4.058, 5.106, 10.274], [2.653, 1.245, 9.591], [5.992, 2.236, 6.088], [10.828, 10.436, 3.039], [6.994, 8.403, 5.338], [2.626, 2.465, 3.464], [5.574, 2.518, 2.822], [0.088, 4.784, 7.555], [0.089, 0.299, 9.656], [4.788, 1.807, 0.236], [6.756, 4.701, 9.658], [10.54, 4.467, 3.143], [7.867, 5.9, 5.634], [8.22, 0.767, 10.352], [10.342, 6.504, 4.762], [7.309, 3.47, 1.061], [9.357, 9.499, 5.426], [11.036, 1.318, 4.701], [9.019, 9.585, 8.988], [3.0, 2.137, 6.397], [3.863, 0.38, 2.605], [1.814, 8.555, 0.489], [8.416, 3.736, 7.671], [5.46, 6.997, 8.729], [5.241, 9.223, 3.367], [5.697, 0.678, 8.867], [11.148, 7.626, 9.577], [9.66, 4.223, 5.535], [10.078, 6.112, 0.769], [3.492, 5.051, 7.228], [5.859, 6.253, 3.35], [4.2, 4.339, 4.932], [1.974, 11.111, 4.78], [4.574, 3.152, 8.549], [4.337, 4.313, 1.777], [9.066, 3.438, 10.477], [0.44, 3.203, 9.786], [7.053, 0.189, 4.361], [8.073, 0.258, 7.567], [6.08, 9.728, 7.594], [4.898, 7.062, 6.0], [6.025, 4.613, 6.982], [8.605, 7.608, 3.58], [10.529, 1.689, 0.639], [3.215, 8.42, 4.825], [4.426, 7.614, 0.343]], "Ta": [[3.655, 5.945, 0.761], [1.788, 1.869, 4.958], [10.092, 0.154, 8.237], [7.665, 4.046, 5.992], [1.888, 7.558, 3.723], [4.475, 3.354, 6.572], [6.25, 4.553, 2.325], [8.907, 7.586, 5.65], [3.839, 2.135, 1.895], [8.712, 1.995, 0.668], [9.834, 6.131, 2.762], [6.047, 7.902, 7.204], [10.074, 3.787, 8.736], [7.318, 1.784, 3.413], [7.21, 10.734, 9.282], [0.453, 7.301, 0.214], [0.756, 9.854, 1.543], [6.616, 7.933, 3.423], [11.01, 10.29, 4.928], [1.112, 1.701, 10.744], [9.375, 7.558, 8.899], [3.699, 10.14, 4.031]], "Ti": [[4.368, 1.693, 9.659], [0.135, 5.155, 5.817], [3.578, 5.882, 5.662], [6.258, 7.814, 0.068], [10.079, 2.912, 4.278], [5.269, 5.063, 8.906]], "Zr": [[8.146, 5.272, 11.078], [6.423, 0.227, 6.226]]}}, "run_times": ["melt and quench on the learned potential PET-MAD-S 1.6 (with VASP's single points, to correct its pressure), 6 runs (101 atoms): 7,822 to 9,617 s each on 4 vCPUs (AMD EPYC).", "r²SCAN+rVV10 relaxation in VASP, 6 runs (101 atoms): 589 to 2,087 s each on 16 vCPUs (AMD EPYC, Intel Xeon).", "r²SCAN response to a field in VASP, 4 runs (101 atoms): 1,432 to 3,598 s each on 16 vCPUs (AMD EPYC, Intel Xeon).", "r²SCAN+rVV10 force constants in VASP, 4 runs (101 atoms): 653 to 1,995 s each on 16 vCPUs (AMD EPYC, Intel Xeon).", "r²SCAN+rVV10 elastic constants in VASP, 6 runs (101 atoms): 1,262 to 1,666 s each on 16 vCPUs (AMD EPYC, Intel Xeon).", "HSE06 levels in VASP, 4 runs (101 atoms): 252 to 424 s each on 16 vCPUs (AMD EPYC, Intel Xeon).", "r²SCAN optical spectrum in VASP, 4 runs (101 atoms): 786 to 1,135 s each on 16 vCPUs (AMD EPYC)."]}